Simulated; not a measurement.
{"formula": "Zn3BeTe4", "space_group": "I-42m", "property": "point defect", "of": {"defect": "Zn on Be's site"}, "method": {"name": "HSE06 supercell at one k-point, with the atoms held where r²SCAN+rVV10 left them after a search in PBEsol, and corrected for its size", "program": "VASP 6.6.1, with our DFT code for the band gap and the permittivities, and pydefect 0.10.1 for the correction"}, "notes": ["Charges from +2 to −2 were calculated, in a supercell of 48 atoms whose images lie 11.2 Å apart. There, at one mean-value k-point, away from Γ, VASP relaxed 17 defect structures with PBEsol, and then, with r²SCAN+rVV10, the best at each charge that the defect held. A relaxation stops, often at its first step in the second functional, once it is predicted to gain under 4 meV more in the first or 8 meV in the second, and that gain is counted. One that runs out of steps may have up to 50 meV left. The size correction (after Kumagai and Oba) uses a static permittivity of 9.8 to 9.9 by axis.", "An electron that might trap itself beside it wasn't sought. Only the nearest neighbours are listed, so longer bonds may be left out.", "The remaining notes are on the crystal's structure and ground state.", "The gap in r²SCAN+rVV10 is typically 20 to 30% too narrow, by our tests.", "With spin–orbit coupling a gap in r²SCAN+rVV10 is usually too narrow, so it needn't be nearer the real one than the gap without."], "caution": "Some of these results are doubtful; see the notes after them.", "structure": {"cell": {"a": 5.972, "c": 11.918}, "sites": [["Zn", "2a", 0, 0, 0], ["Zn", "4d", 0, 0.5, 0.25], ["Be", "2b", 0, 0, 0.5], ["Te", "8i", 0.2368, 0.2368, 0.3802]], "relaxed_in": "r²SCAN+rVV10", "starting_structure": "a calculated one from the Alexandria database"}, "values": {"host_band_gap_eV": 2.78, "stable_charges": [0], "transition_levels": []}, "ground_state": {"method": "r²SCAN+rVV10", "program": "our DFT code", "energy_above_hull_meV_per_atom": 6, "magnetic_order": "none"}, "notes_on_the_results": {"notes": ["VASP then ran HSE06 on three of the defect's structures and on the perfect cell, with the atoms held. Those are the states that were stable in r²SCAN or might become so, and the hybrid hasn't tested any other charge. The valence-band top is the perfect cell's highest level, moved by r²SCAN's step from its k-point to the true top, and the gap of 2.8 eV is HSE06's by our DFT code. These values leave out spin–orbit coupling, which narrows the ground state's gap by 0.27 eV.", "The defect is neutral at every Fermi level, with no level found in the gap. No positive state was found to be stable in the gap. No negative state was found to be stable in the gap (though the crossing (0/−2) lies only 0.15 eV inside the conduction band).", "Counting from the valence-band top, the study from r²SCAN+rVV10's energies, in the same gap, has no level in the gap.", "At a charge of 0, it has 4 Te at 2.61 Å, where Be had 4 Te at 2.46 Å.", "HSE06 often makes so wide a gap too narrow, by a few tenths of an eV or, in the widest, by over 2 eV, so levels may lie further from one edge or both than is given, and one just inside the true gap may be missed."], "on_the_method": {"known_error": "This sort of defect wasn't checked systematically, but donors' levels deeper than 0.1 eV were 0.3 eV from measured ones on average, and anion vacancies' 0.5 eV."}}, "run_times": {"this_property": ["Our DFT code, r²SCAN single point, 2 runs (8 atoms): 8 s (200 k-points) and 13 s (75 k-points) on 4 vCPUs.", "Our DFT code, r²SCAN single point with band energies, 2 runs (8 atoms, 75 k-points): 8 s (bands at 25 k-points) and 21 s (bands at 49 k-points) on 4 vCPUs.", "Our DFT code, HSE06 single point with band energies (8 atoms, 75 k-points, bands at 4 k-points): 79 s on 16 vCPUs (AMD EPYC).", "Our DFT code, r²SCAN single point with band energies (8 atoms, 5×5×5 k-mesh, bands at 4 k-points): 10 s on 4 vCPUs (AMD EPYC).", "Our DFT code, r²SCAN DFPT Γ-point phonons, permittivity and Born charges with their ground state (8 atoms, 75 k-points, 7×7×7 k-mesh for the density and further k-points of its own for the field's response): 51 s on 16 vCPUs (AMD EPYC).", "pydefect, finite-size charge corrections, 17 runs: 2 to 3 s each on 4 vCPUs (AMD EPYC), summing to 38 s.", "Its runs, timed or not, include those on the perfect crystal, and the semilocal search for the defect's structures."]}}